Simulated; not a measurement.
{"defect": "interstitial O", "place": "2.6 Å into the amorphous La₂O₃ from interface 2, amorphous La₂O₃ over amorphous SiO₂", "stack": "amorphous La₂O₃ on amorphous SiO₂", "series": ["interstitial O in a stack of amorphous La₂O₃ on amorphous SiO₂, by its depth at interface 2, amorphous La₂O₃ over amorphous SiO₂"], "model": "The clean cell has 195 atoms and is 11.0 × 11.0 Å in the plane. It repeats 13 Å of amorphous La₂O₃ and 13 Å of amorphous SiO₂, with no vacuum. The periodic stack has 13 Å of amorphous La₂O₃ and 13 Å of amorphous SiO₂, with two abrupt interfaces and no hydrogen. Both glasses were melted and quenched together, with walls to keep their cations from mixing, on the learned potential NEP89, and then annealed on the learned potential PET-MAD, while a restraint kept the layers from polarising along the normal. This one was chosen from 8 that r²SCAN relaxed, by their energies, gaps, built-in fields and odd coordinations. r²SCAN aged it by keeping whichever of 280 local disturbances lowered it, and relaxed its atoms and its period at a fixed area. It is one model of many possible local structures.", "method": "Plane-wave PAW DFT in our DFT code, with waves that fade out about a cutoff of 510 eV and end at 561, the one k-point (¼, ¼, ¼) and 0.01 eV of Gaussian smearing. The meta-GGA r²SCAN and the screened hybrid HSE06 each relaxed all the atoms, at a fixed lattice. The learned potential PET-MAD, which knows no charge, relaxed 76 starts near this site and proposed 22 forms. Rough neutral single points, and then the relaxed states' orbitals, suggested which charges could be stable with the Fermi level between about -1.6 and 5.4 eV on HSE06's scale below. No charge past ±4 was tried, nor past ±2 in a cell that differs from the clean one only by an O atom or an added H. r²SCAN relaxed the likeliest forms, and some that were built by rule, with the charge +2, +1, 0, −1 or −2. In each charge that it held, it also relaxed any new form among the lowest two that another learned potential found from those forms and 32 or more distortions. That search had two rounds, whose starts and forms are counted together, repeats included. The second had more and other distortions, and handed up to twice as many forms to r²SCAN. HSE06 relaxed the lowest of them and further starts, with the charge +2, +1, 0, −1 or −2. Each charge's lowest state was then solved again, in every functional, with a free spin and a search for lower electronic states. A charge counts only if it stays at the defect. Its periodic images are removed by this study's own solution of Komsa and Pasquarello's model, with a Gaussian charge and a fitted dipole between layers of calculated permittivity, lined up at the far atoms. As a check, HSE06 relaxed each state again in a cell of twice the area, without that search. A layer's band edges are calculated apart, in the same functional on a k-mesh, and lined up by the potential at its inner atoms. They are the bulk material's, and lack a thin layer's confinement, though a monolayer's are those of the lone sheet. A crystal's have r²SCAN's shift from spin–orbit coupling, which nothing else has, and a glass's lie in the tails of its bands. No energy has vibrations or temperature.", "known_errors": "Against 10 measured levels of dangling bonds at Si and SiC under SiO₂, HSE06 was 0.58 eV off on average (28% of the gap). That failed our check, as it did no better between like cases than predicting no change. On Si its +1/0 levels were on average 0.31 eV too low (28%), and its 0/−1 levels 0.13 eV too high (12%). On SiC those of a C adatom over a second-layer C, which may not be the measured centre, were 2.01 eV too high (62%). Against 46 measured levels of main-group defects in bulk crystals, placed in the middle of such stacks' channels, HSE06 gave a value for 43, and was 0.13 eV off on average (7% of the gap). That missed our marks, but beat predicting no change between like cases. Against 24 measured levels of transition metals placed likewise, HSE06 was 0.18 eV off on average (13% of the gap). That passed our check. Against 9 measured levels in insulators, which are less surely assigned, HSE06 gave a value for 7, and was 0.54 eV off on average (8% of the insulator's calculated gap), mostly too low. That missed our marks, but beat predicting no change between like cases. Against 36 measured valence offsets at insulators, HSE06 was 0.73 eV off on average (36% of their size), mostly too low. That missed our marks, but beat predicting no change between like cases. HSE06's isotropic hyperfine couplings were a median of 22% from 9 measured ones. That missed our marks, but beat predicting no change between like cases. A 4×4 k-mesh moved r²SCAN's formation energies of seven defects by up to 0.03 eV (about 1%) in a stack on Si that is 12 Å wide, and a Si vacancy's by 0.18 eV (about 5%) in one of 11 Å. The search for forms had one round unless the method says two, and it can miss a lower one, above all in a glass. After one round, a harder search put some charge over 0.1 eV lower in r²SCAN in 18 of 70 random defects, by 0.55 eV on average (19% of those formation energies) and up to 1.3. After two, a third round did so in 8 of 50 others, by 0.47 eV on average (23% of those formation energies) and up to 1.0. A state with fewer than two unpaired electrons had our DFT code's light search for lower electronic states, and its standard one lowered none of 180 such states. In 139 defects, VASP's r²SCAN levels on the same structures differed by 0.02 eV on average (0.8% of the first layer's HSE06 gap).", "notes": ["In charge 0 the atoms ended in different forms in HSE06 and r²SCAN, so part of their difference is one of structure.", "In HSE06's charge +2, +1, 0, −1 and −2 the atoms that have moved or rebonded reach nearly or right across the cell, so that form may need its own periodic images. ", "A level within about 1 eV of an edge of amorphous La₂O₃ may be that of a carrier which the glass traps by itself, beside the defect.", "In charge −2 it lies 5.6 Å into the amorphous La₂O₃ from interface 2, amorphous La₂O₃ over amorphous SiO₂."], "conventions": "Edges, levels and orbitals count from each functional's own valence edge of amorphous La₂O₃, where that layer comes nearest to the defect. A formation energy has the Fermi level there, and exchanges atoms with O₂ molecules. Atoms keep their numbers in the clean stack. The near atoms' places count from the defect's centre, with z across the layers. Each is at its periodic image nearest that, so a bond may cross the cell's edge. An IAO charge is an atom's charge in our DFT code's intrinsic atomic orbitals. A distortion includes any shift of whole layers against each other, which so small a cell can exaggerate.", "band_edges_eV": {"HSE06": {"amorphous La₂O₃": {"valence": 0.0, "conduction": 4.72}, "amorphous SiO₂": {"valence": -2.12, "conduction": 5.35}}, "HISS": {"amorphous La₂O₃": {"valence": 0.0, "conduction": 5.35}, "amorphous SiO₂": {"valence": -2.41, "conduction": 6.13}}, "TASK": {"amorphous La₂O₃": {"valence": 0.0, "conduction": 4.85}, "amorphous SiO₂": {"valence": -2.19, "conduction": 6.31}}, "r²SCAN": {"amorphous La₂O₃": {"valence": 0.0, "conduction": 3.73}, "amorphous SiO₂": {"valence": -2.0, "conduction": 4.37}}}, "lowest held charges as the Fermi level rises through the gap of amorphous La₂O₃": {"HSE06": ["+2", "+1", "0", "−2"], "HISS": ["+2", "+1", "0", "−2"], "TASK": ["+1", "0", "−2"], "r²SCAN": ["+1", "0", "−2"]}, "charge_transition_levels": [{"charges": "+2/+1", "eV": {"HSE06": 0.45, "HISS": 0.85, "TASK": -0.63}, "against amorphous La₂O₃": {"in the gap": ["HSE06", "HISS"], "under the valence edge": ["TASK"]}, "in_HSE06": {"both_charges_can_be_the_lowest": true, "mass_weighted_distortion_angstrom_root_u": 17.3, "note": "The two charges differ in their bonds, so the distortion and any relaxation energy include that rebonding, which may have a barrier.", "from the edges of amorphous La₂O₃, eV": {"over_valence": 0.45, "under_conduction": 4.28}, "from the edges of amorphous SiO₂, eV": {"over_valence": 2.57, "under_conduction": 4.91}}}, {"charges": "+1/0", "eV": {"HSE06": 0.95, "HISS": 1.33, "TASK": 0.32, "r²SCAN": 0.15}, "against amorphous La₂O₃": {"in the gap": ["HSE06", "HISS", "TASK", "r²SCAN"]}, "in_HSE06": {"both_charges_can_be_the_lowest": true, "mass_weighted_distortion_angstrom_root_u": 6.5, "note": "The two charges differ in their bonds, so the distortion and any relaxation energy include that rebonding, which may have a barrier.", "from the edges of amorphous La₂O₃, eV": {"over_valence": 0.95, "under_conduction": 3.77}, "from the edges of amorphous SiO₂, eV": {"over_valence": 3.07, "under_conduction": 4.4}, "at the fixed atoms of charge +1": {"vertical_level_eV": 2.71, "relaxation_energy_eV": 1.76}, "at the fixed atoms of charge 0": {"vertical_level_eV": -0.31}}}, {"charges": "0/−1", "eV": {"HSE06": 2.32, "HISS": 2.82, "TASK": 1.34, "r²SCAN": 1.34}, "against amorphous La₂O₃": {"in the gap": ["HSE06", "HISS", "TASK", "r²SCAN"]}, "in_HSE06": {"both_charges_can_be_the_lowest": false, "mass_weighted_distortion_angstrom_root_u": 14.7, "note": "The two charges differ in their bonds, so the distortion and any relaxation energy include that rebonding, which may have a barrier.", "note_on_the_distortion": "Its largest move is O89's, about 8 Å from the defect, and may be a rearrangement of the stack's own. The atoms within 5 Å of the defect give 8.7 Å√u.", "from the edges of amorphous La₂O₃, eV": {"over_valence": 2.32, "under_conduction": 2.4}, "from the edges of amorphous SiO₂, eV": {"over_valence": 4.44, "under_conduction": 3.03}}}, {"charges": "0/−2", "eV": {"HSE06": 1.6, "HISS": 2.06, "TASK": 0.84, "r²SCAN": 0.81}, "against amorphous La₂O₃": {"in the gap": ["HSE06", "HISS", "TASK", "r²SCAN"]}, "in_HSE06": {"both_charges_can_be_the_lowest": true, "mass_weighted_distortion_angstrom_root_u": 32.8, "note": "The two charges differ in their bonds, so the distortion and any relaxation energy include that rebonding, which may have a barrier.", "from the edges of amorphous La₂O₃, eV": {"over_valence": 1.6, "under_conduction": 3.12}, "from the edges of amorphous SiO₂, eV": {"over_valence": 3.72, "under_conduction": 3.75}}}, {"charges": "−1/−2", "eV": {"HSE06": 0.88, "HISS": 1.31, "TASK": 0.34, "r²SCAN": 0.27}, "against amorphous La₂O₃": {"in the gap": ["HSE06", "HISS", "TASK", "r²SCAN"]}, "in_HSE06": {"both_charges_can_be_the_lowest": false, "mass_weighted_distortion_angstrom_root_u": 31.4, "note": "The two charges differ in their bonds, so the distortion and any relaxation energy include that rebonding, which may have a barrier.", "from the edges of amorphous La₂O₃, eV": {"over_valence": 0.88, "under_conduction": 3.84}, "from the edges of amorphous SiO₂, eV": {"over_valence": 3.0, "under_conduction": 4.47}, "at the fixed atoms of charge −1": {"vertical_level_eV": 2.97, "relaxation_energy_eV": 2.09}}}], "U = E(q+1) + E(q−1) − 2E(q), in eV, by q": {"+1": {"HSE06": 0.5, "HISS": 0.48, "TASK": 0.95}, "0": {"HSE06": 1.37, "HISS": 1.49, "TASK": 1.02, "r²SCAN": 1.19}, "−1": {"HSE06": -1.44, "HISS": -1.51, "r²SCAN": -1.08}}, "charge_states": [{"charge": "+2", "formation_energy_eV": {"HSE06": -1.82, "HISS": -2.66}, "in_HSE06": {"net_spin_moment_mu_B": 0, "atoms": [{"atom": "O196", "bonds_angstrom": {"O137": 1.417, "La16": 2.634, "La29": 2.677}, "bond_angles_degrees": [92.6, 117.9, 128.1], "iao_charge": -0.44}, {"atom": "La8", "bonds_angstrom": {"O132": 2.299, "O153": 2.301, "O178": 2.386, "O66": 2.461, "O81": 2.708, "O56": 2.868}, "iao_charge": 1.11, "iao_charge_in_the_clean_stack": 1.1}, {"atom": "O168", "bonds_angstrom": {"La12": 2.256, "La3": 2.318, "La11": 2.439}, "bond_angles_degrees": [100.1, 116.1, 132.6], "iao_charge": -0.72, "iao_charge_in_the_clean_stack": -0.77}, {"atom": "O195", "bonds_angstrom": {"La16": 2.228, "La22": 2.327, "La3": 2.51}, "bond_angles_degrees": [101.5, 126.2, 132.2], "iao_charge": -0.71, "iao_charge_in_the_clean_stack": -0.72}, {"atom": "La10", "bonds_angstrom": {"O87": 2.278, "O56": 2.319, "O75": 2.4, "O86": 2.423, "O178": 2.488, "O81": 2.719}, "iao_charge": 1.08, "iao_charge_in_the_clean_stack": 1.1}, {"atom": "La16", "bonds_angstrom": {"O195": 2.228, "O76": 2.365, "O47": 2.404, "O55": 2.408, "O196": 2.634}, "iao_charge": 1.11, "iao_charge_in_the_clean_stack": 1.1}, {"atom": "O87", "bonds_angstrom": {"La32": 2.255, "La35": 2.263, "La10": 2.278}, "bond_angles_degrees": [111.4, 120.3, 124.7], "iao_charge": -0.65, "iao_charge_in_the_clean_stack": -0.69}, {"atom": "O137", "bonds_angstrom": {"O196": 1.417, "O39": 1.441, "La6": 2.578, "La2": 2.636}, "bond_angles_degrees": [75.1, 76.9, 84.2, 109.5, 124.5, 145.3], "iao_charge": -0.01, "iao_charge_in_the_clean_stack": -0.79}], "new_bonds_angstrom": {"La2–O137": 2.64, "La2–O160": 3.05, "La6–O176": 2.77, "La8–O81": 2.71, "La13–O184": 2.64, "La16–O196": 2.63, "La29–O196": 2.68, "La32–O86": 2.96, "O39–O137": 1.44, "O137–O196": 1.42}, "broken_bonds_angstrom": {"La8–O168": 3.75, "La8–O195": 4.0, "La10–O195": 3.81, "La16–O87": 3.59, "La16–O137": 3.53, "La22–O137": 5.05, "La27–O55": 3.31}, "largest_move_of_a_host_atom_angstrom": {"within 5 Å": 1.97, "beyond": 0.55}, "included_correction_for_periodic_images_eV": -0.02, "near_atoms_angstrom": {"O196": [-0.06, -0.28, -0.23], "O137": [-0.76, -1.35, -0.84], "La16": [1.68, -0.85, 1.65], "La29": [-2.28, 1.22, -0.03], "O39": [-0.32, -2.6, -0.27], "O195": [1.67, 1.34, 2.04], "La6": [1.47, -1.78, -2.05], "O58": [-1.33, 2.24, 1.75], "O71": [-2.98, -0.37, 1.47], "La22": [0.84, 3.14, 0.82], "O76": [2.91, -1.78, -0.15], "O191": [-0.03, 1.37, -3.26], "O53": [2.76, 0.17, -2.33], "O55": [0.21, -2.04, 3.14], "La2": [-2.94, -2.46, 0.15], "O189": [0.7, 3.43, -1.67], "Si122": [-0.39, 2.85, -2.71], "O47": [3.37, -0.7, 3.36], "O75": [-3.86, 2.9, -0.2], "La32": [4.72, -0.58, -1.13], "O56": [3.01, 3.88, 0.36], "O87": [4.9, 0.52, 0.83], "O66": [2.48, -3.95, 2.26], "La3": [2.91, 1.47, 4.22], "O132": [1.05, 4.56, 2.61], "O86": [4.78, 2.35, -1.5], "La11": [-0.75, 3.83, 3.98], "La10": [4.99, 2.79], "O168": [1.08, 2.61, 5.06], "La35": [-5.3, -0.83, 2.47], "O178": [4.53, 2.85, 3.31], "La8": [3.29, 4.86, 3.04], "La12": [-0.06, 1.59, 6.72], "O81": [-5.45, 5.34, 1.63], "O153": [3.17, -5.19, 5.13]}}}, {"charge": "+1", "formation_energy_eV": {"HSE06": -1.37, "HISS": -1.81, "r²SCAN": -0.62}, "in_HSE06": {"net_spin_moment_mu_B": 1, "atoms": [{"atom": "O196", "bonds_angstrom": {"O137": 1.309, "La16": 2.886}, "bond_angles_degrees": [133.9], "iao_charge": -0.23}, {"atom": "O137", "bonds_angstrom": {"O196": 1.309, "La29": 2.569, "La6": 2.691, "La2": 2.996}, "bond_angles_degrees": [79.5, 84.9, 87.7, 103.0, 117.9, 167.1], "iao_charge": -0.18, "iao_charge_in_the_clean_stack": -0.79}, {"atom": "La8", "bonds_angstrom": {"O153": 2.301, "O132": 2.313, "O178": 2.403, "O66": 2.431, "O81": 2.552, "O56": 2.892}, "iao_charge": 1.08, "iao_charge_in_the_clean_stack": 1.1}, {"atom": "O168", "bonds_angstrom": {"La12": 2.341, "La3": 2.497, "La19": 2.592, "La11": 2.681}, "bond_angles_degrees": [90.8, 93.7, 101.5, 107.5, 120.3, 135.7], "iao_charge": -0.77, "iao_charge_in_the_clean_stack": -0.77}, {"atom": "O195", "bonds_angstrom": {"La16": 2.237, "La22": 2.4, "La3": 2.487}, "bond_angles_degrees": [100.1, 125.3, 130.7], "iao_charge": -0.73, "iao_charge_in_the_clean_stack": -0.72}, {"atom": "La10", "bonds_angstrom": {"O87": 2.279, "O56": 2.288, "O75": 2.387, "O86": 2.425, "O178": 2.473, "O81": 2.724}, "iao_charge": 1.05, "iao_charge_in_the_clean_stack": 1.1}, {"atom": "La16", "bonds_angstrom": {"O195": 2.237, "O47": 2.319, "O76": 2.373, "O55": 2.389, "O196": 2.886}, "iao_charge": 1.08, "iao_charge_in_the_clean_stack": 1.1}, {"atom": "O87", "bonds_angstrom": {"La35": 2.277, "La10": 2.279, "La32": 2.299}, "bond_angles_degrees": [112.2, 115.9, 119.9], "iao_charge": -0.67, "iao_charge_in_the_clean_stack": -0.69}], "new_bonds_angstrom": {"La2–O137": 3.0, "La6–O176": 2.83, "La8–O81": 2.55, "La16–O196": 2.89, "La19–O168": 2.59, "La32–O86": 2.81, "La32–O194": 2.94, "La34–O62": 2.55, "O137–O196": 1.31}, "broken_bonds_angstrom": {"La8–O168": 3.53, "La8–O195": 3.91, "La10–O195": 3.9, "La16–O87": 3.18, "La16–O137": 3.91, "La19–O177": 3.24, "La22–O137": 4.25, "La24–O62": 3.19, "La27–O55": 3.49, "La33–O58": 3.38}, "largest_move_of_a_host_atom_angstrom": {"within 5 Å": 1.49, "beyond": 0.61}, "hirshfeld_spins": {"O137": 0.48, "O196": 0.46}, "hyperfine_couplings_MHz": [{"atom": "O137", "isotope": "O-17", "isotropic": -45.4, "principal_values": [-226.4, 42.9, 47.2]}, {"atom": "O196", "isotope": "O-17", "isotropic": -43.8, "principal_values": [-214.4, 39.0, 44.1]}, {"atom": "La16", "isotope": "La-139", "isotropic": 6.2, "principal_values": [3.2, 3.4, 12.0]}, {"atom": "La2", "isotope": "La-139", "isotropic": -2.9, "principal_values": [-6.8, -6.7, 4.8]}], "localised_orbitals": [{"eV": 1.97, "spin": "down", "filling": 0.0, "share_on_the_near_atoms": 0.98, "largest_shares": {"O137": 0.46, "O196": 0.45}}], "included_correction_for_periodic_images_eV": 0.0, "near_atoms_angstrom": {"O196": [0.06, 0.2, -0.21], "O137": [-0.76, -0.4, -1.04], "La29": [-2.33, 1.35, 0.0], "La16": [1.91, -0.73, 1.8], "La6": [1.31, -1.93, -1.82], "O195": [1.55, 1.41, 2.33], "O39": [-0.29, -3.13, -0.27], "O71": [-2.87, -0.34, 1.44], "O58": [-1.37, 2.25, 1.87], "La22": [0.76, 3.1, 0.83], "O76": [2.91, -1.8, -0.07], "O53": [2.64, 0.04, -2.34], "O191": [-0.09, 1.35, -3.31], "La2": [-2.68, -2.4, 0.1], "O55": [0.27, -1.98, 3.0], "O189": [0.6, 3.34, -1.67], "Si122": [-0.49, 2.82, -2.74], "O56": [2.92, 3.71, 0.29], "O87": [4.71, 0.46, 0.88], "La32": [4.67, -0.58, -1.18], "O75": [-3.96, 2.95, -0.21], "O47": [3.48, -0.62, 3.5], "O66": [2.66, -3.9, 2.23], "O132": [1.04, 4.68, 2.49], "O86": [4.71, 2.21, -1.52], "La3": [2.95, 1.58, 4.38], "La11": [-0.81, 3.98, 3.83], "La10": [4.91, 2.73, 0.84], "La35": [-5.14, -0.75, 2.43], "O178": [4.5, 2.81, 3.28], "O168": [1.3, 3.21, 5.3], "La8": [3.31, 4.86, 2.92], "La12": [0.02, 1.83, 6.69], "O81": [5.41, 5.31, 1.54], "O153": [3.42, -5.22, 5.02], "La19": [1.42, -5.45, 6.41]}}}, {"charge": "0", "formation_energy_eV": {"HSE06": -0.42, "HISS": -0.48, "r²SCAN": -0.47}, "in_HSE06": {"net_spin_moment_mu_B": 0, "atoms": [{"atom": "O196", "bonds_angstrom": {"O137": 1.459, "La16": 2.624}, "bond_angles_degrees": [141.8], "iao_charge": -0.45}, {"atom": "La8", "bonds_angstrom": {"O132": 2.315, "O153": 2.317, "O66": 2.391, "O178": 2.454, "O81": 2.541, "O56": 2.817}, "iao_charge": 1.08, "iao_charge_in_the_clean_stack": 1.1}, {"atom": "O168", "bonds_angstrom": {"La12": 2.315, "La3": 2.525, "La19": 2.56, "La11": 2.722}, "bond_angles_degrees": [90.9, 93.6, 102.8, 108.6, 118.8, 134.9], "iao_charge": -0.77, "iao_charge_in_the_clean_stack": -0.77}, {"atom": "O195", "bonds_angstrom": {"La16": 2.249, "La22": 2.362, "La3": 2.406}, "bond_angles_degrees": [102.7, 120.8, 134.7], "iao_charge": -0.71, "iao_charge_in_the_clean_stack": -0.72}, {"atom": "La10", "bonds_angstrom": {"O87": 2.257, "O56": 2.295, "O75": 2.379, "O86": 2.404, "O178": 2.52, "O81": 2.759}, "iao_charge": 1.04, "iao_charge_in_the_clean_stack": 1.1}, {"atom": "La16", "bonds_angstrom": {"O195": 2.249, "O76": 2.34, "O47": 2.387, "O55": 2.392, "O196": 2.624}, "iao_charge": 1.08, "iao_charge_in_the_clean_stack": 1.1}, {"atom": "O87", "bonds_angstrom": {"La10": 2.257, "La35": 2.267, "La32": 2.301}, "bond_angles_degrees": [112.4, 116.3, 119.0], "iao_charge": -0.66, "iao_charge_in_the_clean_stack": -0.69}, {"atom": "O137", "bonds_angstrom": {"O196": 1.459, "La29": 2.382, "La6": 2.542, "La2": 2.621}, "bond_angles_degrees": [78.7, 79.1, 94.1, 109.0, 115.4, 153.1], "iao_charge": -0.39, "iao_charge_in_the_clean_stack": -0.79}], "new_bonds_angstrom": {"La2–O137": 2.62, "La8–O81": 2.54, "La16–O196": 2.62, "La19–O168": 2.56, "La32–O86": 2.82, "La32–O194": 2.93, "La34–O62": 2.59, "O137–O196": 1.46}, "broken_bonds_angstrom": {"La8–O168": 3.6, "La8–O195": 3.81, "La10–O195": 3.84, "La16–O87": 3.24, "La16–O137": 3.88, "La19–O177": 3.28, "La22–O137": 4.39, "La24–O62": 3.16, "La27–O55": 3.25, "La32–O188": 3.18, "La33–O58": 3.46}, "largest_move_of_a_host_atom_angstrom": {"within 5 Å": 1.64, "beyond": 0.63}, "localised_orbitals": [{"eV": -0.04, "spin": "both", "filling": 1.0, "share_on_the_near_atoms": 0.88, "largest_shares": {"O196": 0.39, "O137": 0.38}}], "included_correction_for_periodic_images_eV": 0.0, "near_atoms_angstrom": {"O196": [0.0, 0.0, 0.0], "O137": [-1.0, -0.56, -0.91], "La29": [-2.2, 1.28, 0.01], "La16": [1.82, -0.71, 1.75], "La6": [1.12, -1.7, -1.73], "O195": [1.65, 1.46, 2.34], "O58": [-1.32, 2.21, 1.95], "O39": [-0.22, -3.23, -0.23], "La22": [0.79, 3.05, 0.82], "O71": [-2.91, -0.32, 1.51], "O76": [2.87, -1.75, -0.06], "La2": [-2.59, -2.36, 0.14], "O53": [2.63, 0.12, -2.36], "O191": [-0.08, 1.32, -3.33], "O189": [0.61, 3.29, -1.66], "O55": [0.39, -2.09, 3.08], "Si122": [-0.48, 2.78, -2.74], "O56": [2.95, 3.7, 0.32], "O87": [4.7, 0.46, 0.85], "La32": [4.63, -0.59, -1.2], "O75": [-3.92, 2.92, -0.22], "O47": [3.46, -0.63, 3.49], "O66": [2.69, -3.98, 2.2], "O132": [1.06, 4.64, 2.51], "O86": [4.72, 2.21, -1.52], "La3": [2.97, 1.56, 4.35], "La11": [-0.84, 3.93, 3.79], "La10": [4.95, 2.7, 0.83], "La35": [-5.18, -0.76, 2.4], "O178": [4.61, 2.77, 3.32], "O168": [1.28, 3.18, 5.32], "La8": [3.34, 4.82, 2.87], "La12": [0.0, 1.82, 6.68], "O81": [5.43, 5.33, 1.52], "O153": [3.4, -5.24, 5.0], "La19": [1.41, -5.49, 6.37]}}, "higher_forms_without_the_electronic_search": {"HSE06": [{"eV_higher": 0.1, "net_spin_moment_mu_B": 0, "new_bonds_angstrom": {"La6–O196": 2.51, "La8–O81": 3.07, "La13–O137": 2.51, "La16–O196": 2.45, "La18–O137": 2.72, "La22–O196": 3.1, "La28–O137": 2.51, "La29–O196": 2.38, "O55–O137": 1.46}, "broken_bonds_angstrom": {"La6–O137": 4.9, "La16–O137": 3.49, "La22–O137": 5.79, "La29–O137": 4.43, "La33–O58": 3.3}}], "r²SCAN": [{"eV_higher": 0.05, "net_spin_moment_mu_B": 0, "new_bonds_angstrom": {"La6–O176": 2.83, "La8–O81": 2.92, "La16–O196": 2.62, "La22–O196": 2.46, "La29–O196": 2.52, "O137–O196": 1.48}, "broken_bonds_angstrom": {"La8–O168": 3.19, "La22–O137": 3.84, "La33–O58": 3.25}}, {"eV_higher": 0.56, "net_spin_moment_mu_B": 0, "new_bonds_angstrom": {"La2–O196": 2.55, "La6–O196": 2.48, "La29–O196": 3.06, "O39–O196": 1.49}, "broken_bonds_angstrom": {"La6–O137": 3.3}}]}}, {"charge": "−1", "formation_energy_eV": {"HSE06": 1.9, "HISS": 2.35}, "in_HSE06": {"net_spin_moment_mu_B": 1, "atoms": [{"atom": "O196", "bonds_angstrom": {"La29": 2.293, "La6": 2.444, "La2": 2.449}, "bond_angles_degrees": [101.0, 112.8, 132.5], "iao_charge": -0.52}, {"atom": "O137", "bonds_angstrom": {"La16": 2.448, "La29": 2.523, "La6": 2.675, "La22": 2.745}, "bond_angles_degrees": [82.7, 91.7, 93.8, 113.0, 142.5, 143.6], "iao_charge": -0.65, "iao_charge_in_the_clean_stack": -0.79}, {"atom": "La8", "bonds_angstrom": {"O132": 2.284, "O66": 2.296, "O153": 2.31, "O81": 2.613, "O56": 2.794, "O178": 2.842, "O195": 3.032}, "iao_charge": 1.08, "iao_charge_in_the_clean_stack": 1.1}, {"atom": "O168", "bonds_angstrom": {"La12": 2.313, "La3": 2.542, "La19": 2.556, "La11": 2.719}, "bond_angles_degrees": [90.8, 92.8, 101.7, 107.4, 124.9, 132.3], "iao_charge": -0.77, "iao_charge_in_the_clean_stack": -0.77}, {"atom": "La17", "bonds_angstrom": {"O146": 2.292, "O190": 2.298, "O153": 2.378, "O48": 2.532, "O89": 2.602, "O54": 2.684}, "iao_charge": 1.11, "iao_charge_in_the_clean_stack": 1.1}, {"atom": "O142", "bonds_angstrom": {"La24": 2.322, "La31": 2.329, "La27": 2.417}, "bond_angles_degrees": [101.4, 115.3, 128.2], "iao_charge": -0.72, "iao_charge_in_the_clean_stack": -0.74}, {"atom": "La19", "bonds_angstrom": {"O74": 2.379, "O184": 2.381, "O153": 2.436, "O48": 2.467, "O131": 2.548, "O168": 2.556}, "iao_charge_in_the_clean_stack": 1.16}, {"atom": "O177", "bonds_angstrom": {"La7": 2.17, "La4": 2.359, "La28": 2.514}, "bond_angles_degrees": [91.7, 117.5, 136.6], "iao_charge": -0.69, "iao_charge_in_the_clean_stack": -0.7}], "new_bonds_angstrom": {"La2–O196": 2.45, "La6–O196": 2.44, "La8–O81": 2.61, "La17–O89": 2.6, "La19–O168": 2.56, "La29–O196": 2.29, "La32–O86": 3.06, "La34–O62": 2.61}, "broken_bonds_angstrom": {"La8–O168": 3.36, "La17–O142": 3.22, "La19–O177": 3.24, "La24–O62": 3.43, "La29–O194": 3.31, "La33–O58": 3.51}, "largest_move_of_a_host_atom_angstrom": {"within 5 Å": 0.35, "beyond": 0.85}, "hirshfeld_spins": {"O196": 0.54, "O137": 0.41}, "hyperfine_couplings_MHz": [{"atom": "O196", "isotope": "O-17", "isotropic": -49.3, "principal_values": [-226.6, 38.8, 40.1]}, {"atom": "O137", "isotope": "O-17", "isotropic": -63.1, "principal_values": [-198.9, 4.3, 5.3]}, {"atom": "La16", "isotope": "La-139", "isotropic": 26.0, "principal_values": [18.3, 18.7, 41.0]}, {"atom": "La2", "isotope": "La-139", "isotropic": 6.9, "principal_values": [-2.0, -1.0, 23.6]}], "localised_orbitals": [{"eV": 2.6, "spin": "down", "filling": 0.0, "share_on_the_near_atoms": 0.91, "largest_shares": {"O196": 0.47, "O137": 0.36}}], "included_correction_for_periodic_images_eV": 0.01, "near_atoms_angstrom": {"O137": [0.34, 0.38, 0.18], "O196": [-1.32, -0.76, -0.98], "La29": [-2.05, 1.16, 0.04], "La6": [0.92, -1.57, -1.56], "La16": [2.03, -0.44, 1.76], "O58": [-1.2, 2.12, 2.08], "La22": [0.81, 3.01, 0.78], "O76": [2.71, -1.82, 0.07], "O39": [-0.29, -3.29, -0.22], "O71": [-2.93, -0.37, 1.56], "O53": [2.56, 0.11, -2.35], "O191": [-0.14, 1.3, -3.29], "La2": [-2.66, -2.45, 0.18], "O195": [2.18, 1.87, 2.41], "O189": [0.59, 3.33, -1.7], "O55": [0.68, -2.15, 3.14], "Si122": [-0.52, 2.78, -2.73], "O56": [2.95, 3.77, 0.27], "O132": [4.66, 2.48], "O66": [2.75, -4.19, 2.24], "La11": [-0.84, 3.92, 3.76], "La3": [3.17, 1.64, 4.48], "La28": [-0.39, -2.43, 5.32], "La27": [3.28, -2.87, 4.25], "O168": [1.32, 3.21, 5.25], "La8": [3.23, 4.67, 2.9], "O178": [4.97, 2.47, 3.35], "La12": [0.07, 1.83, 6.62], "O131": [1.72, -2.97, 6.05], "O184": [-0.51, -4.97, 4.98], "O81": [5.43, 5.25, 1.62], "La31": [-4.41, -1.33, 6.45], "O153": [3.38, -5.33, 4.97], "O89": [4.57, 2.72, 6.16], "O142": [4.67, -2.62, 6.21], "O177": [-0.79, -3.43, 7.6], "La19": [1.37, -5.48, 6.34], "O146": [-4.14, 4.98, 5.74], "O74": [-0.35, 4.34, 7.48], "La4": [-2.2, -5.09, 6.7], "La24": [3.07, -2.35, 7.87], "O48": [2.95, -4.68, 8.06], "La17": [4.84, 5.22, 6.8], "La7": [-1.25, -2.68, 9.58], "O190": [4.4, 3.96, 8.66], "O54": [-5.14, -4.38, 8.85]}}}, {"charge": "−2", "formation_energy_eV": {"HSE06": 2.78, "HISS": 3.65}, "in_HSE06": {"net_spin_moment_mu_B": 0, "atoms": [{"atom": "O196", "bonds_angstrom": {"La2": 2.342, "La28": 2.421, "La23": 2.483, "La18": 2.863}, "bond_angles_degrees": [85.4, 97.2, 99.4, 100.8, 133.7, 149.9], "iao_charge": -0.74}, {"atom": "La2", "bonds_angstrom": {"O41": 2.202, "O196": 2.342, "O39": 2.398, "O71": 2.43, "O139": 2.519}, "iao_charge": 1.08, "iao_charge_in_the_clean_stack": 1.09}, {"atom": "O193", "bonds_angstrom": {"La9": 2.136, "La26": 2.49, "La33": 2.651}, "bond_angles_degrees": [93.9, 112.3, 144.1], "iao_charge": -0.71, "iao_charge_in_the_clean_stack": -0.72}, {"atom": "La8", "bonds_angstrom": {"O66": 2.296, "O132": 2.301, "O153": 2.363, "O178": 2.568, "O81": 2.575, "O56": 2.971, "O195": 3.096}, "iao_charge": 1.09, "iao_charge_in_the_clean_stack": 1.1}, {"atom": "O168", "bonds_angstrom": {"La12": 2.258, "La3": 2.491, "La11": 2.56, "La19": 3.016}, "bond_angles_degrees": [85.5, 96.4, 101.8, 107.2, 126.6, 133.5], "iao_charge": -0.76, "iao_charge_in_the_clean_stack": -0.77}, {"atom": "La13", "bonds_angstrom": {"O66": 2.352, "O55": 2.362, "O132": 2.466, "O39": 2.508, "O128": 2.657, "O76": 2.691, "O176": 2.833}, "iao_charge": 1.18, "iao_charge_in_the_clean_stack": 1.2}, {"atom": "O41", "bonds_angstrom": {"La2": 2.202, "La23": 2.297, "La33": 2.355, "La14": 2.366}, "bond_angles_degrees": [101.9, 105.7, 105.9, 107.2, 109.7, 125.1], "iao_charge": -0.58, "iao_charge_in_the_clean_stack": -0.7}, {"atom": "La14", "bonds_angstrom": {"O81": 2.293, "O66": 2.304, "O139": 2.359, "O41": 2.366, "O51": 2.577, "O79": 2.671}, "iao_charge": 1.06, "iao_charge_in_the_clean_stack": 1.11}], "new_bonds_angstrom": {"La2–O196": 2.34, "La8–O81": 2.57, "La13–O76": 2.69, "La13–O176": 2.83, "La14–O41": 2.37, "La18–O196": 2.86, "La23–O196": 2.48, "La28–O196": 2.42}, "broken_bonds_angstrom": {"La2–O193": 3.16, "La8–O168": 3.37, "La13–O41": 4.71, "La14–O76": 3.6, "La23–O81": 3.69, "La28–O177": 3.17}, "largest_move_of_a_host_atom_angstrom": {"within 5 Å": 1.41, "beyond": 0.67}, "included_correction_for_periodic_images_eV": -0.05, "near_atoms_angstrom": {"O137": [0.11, 0.18, -0.02], "La29": [-2.08, 1.1, -0.17], "La6": [0.89, -1.49, -1.68], "La16": [1.92, -0.45, 1.65], "O39": [-0.53, -3.02, -0.39], "O76": [2.39, -2.04, 0.01], "La22": [0.76, 3.07, 0.73], "O58": [-1.43, 2.37, 1.7], "O71": [-3.07, -0.17, 1.4], "O191": [-0.19, 1.31, -3.24], "O53": [2.66, 0.14, -2.28], "O195": [1.92, 1.8, 2.38], "La2": [-2.57, -2.46, 0.75], "O189": [0.59, 3.4, -1.77], "O55": [1.12, -2.5, 2.87], "La18": [-1.94, 0.46, 3.45], "Si122": [-0.51, 2.86, -2.78], "O196": [-2.04, -2.37, 3.02], "La13": [1.11, -4.12, 1.15], "O56": [2.91, 3.67, 0.18], "O128": [-0.69, 5.11, 0.35], "O176": [1.79, -4.79, -1.52], "La26": [-0.79, -4.98, -1.73], "La28": [-0.39, -2.5, 4.8], "O139": [-5.02, -2.06, 0.35], "O132": [4.75, 2.4], "La33": [-2.98, 4.52, 0.93], "La11": [-0.64, 4.0, 3.78], "La3": [3.0, 1.42, 4.48], "O41": [-3.59, -4.27, 1.48], "O66": [3.24, -4.4, 2.12], "O193": [-3.21, -4.88, -1.17], "O168": [1.25, 3.03, 5.22], "O178": [4.79, 2.4, 3.38], "La8": [3.34, 4.48, 3.01], "O51": [4.44, -4.5, -1.63], "La23": [-3.58, -4.17, 3.77], "La14": [5.14, -4.21, 0.83], "La12": [-0.07, 1.72, 6.5], "La9": [-4.42, -4.44, -2.88], "O79": [-5.5, -2.94, 3.15], "O81": [5.45, 4.63, 1.55], "O153": [3.33, -5.33, 5.05], "La19": [1.34, -5.25, 6.52]}}, "higher_forms_without_the_electronic_search": {"HSE06": [{"eV_higher": 0.07, "net_spin_moment_mu_B": 0, "new_bonds_angstrom": {"La2–O196": 2.29, "La6–O196": 2.39, "La8–O81": 2.59, "La17–O89": 2.52, "La18–O55": 2.69, "La19–O168": 2.53, "La29–O196": 2.19, "La32–O86": 3.11, "La34–O62": 2.55, "La35–O178": 2.75}, "broken_bonds_angstrom": {"La8–O168": 3.31, "La8–O178": 3.58, "La17–O142": 3.32, "La19–O177": 3.24, "La24–O62": 3.42, "La27–O55": 3.65, "La29–O194": 3.46, "La33–O58": 3.75}}], "r²SCAN": [{"eV_higher": 0.07, "net_spin_moment_mu_B": 0, "new_bonds_angstrom": {"La2–O196": 2.31, "La6–O196": 2.4, "La8–O81": 2.61, "La10–O195": 2.81, "La17–O89": 2.59, "La18–O55": 2.74, "La29–O196": 2.2, "La32–O86": 3.1, "La35–O178": 2.8}, "broken_bonds_angstrom": {"La8–O168": 3.25, "La8–O178": 3.48, "La19–O177": 3.15, "La24–O62": 3.33, "La27–O55": 3.6, "La29–O194": 3.38, "La33–O58": 3.66}}]}}], "to_add_to_HSE06's_formation_energies_eV": {"with O from amorphous La₂O₃ that is in equilibrium with the element La": 5.65}, "charges_tried_and_not_held": {"r²SCAN": {"+2": "the charge or a change of bonds went elsewhere in the stack"}}, "agreement_of_the_functionals": {"formation_energies_of_one_sign": "5 of 5"}, "run_times": ["r²SCAN relaxation in our DFT code (195 atoms): 94 s on 16 vCPUs (AMD EPYC).", "search of the defect's forms with the learned potential PET-MAD, 2 runs (196 atoms): 203 to 292 s each on 16 vCPUs (AMD EPYC, Intel Xeon).", "r²SCAN single point with a search for lower states in our DFT code (195 atoms): 114 s on 16 vCPUs (AMD EPYC).", "r²SCAN rough single points on the proposed forms in our DFT code, 6 runs (196 atoms): 111 to 179 s each on 16 vCPUs (AMD EPYC 9755, Intel Xeon 6975P-C).", "r²SCAN relaxation in our DFT code, 27 runs (195 to 196 atoms): 12 to 32 s each on one H100.", "relaxations with a learned potential, and not DFT, 8 runs (196 atoms): 8 to 16 s each on one shared H100.", "r²SCAN single point with a search for lower states in our DFT code, 6 runs (196 atoms): 12 to 13 s each on one H100.", "HSE06 relaxation in our DFT code (195 atoms): 438 s on 16 vCPUs (AMD EPYC).", "HSE06 single point with a search for lower states in our DFT code (195 atoms): 28 s on one H200.", "HSE06 relaxation in our DFT code, 15 runs (196 to 391 atoms): 19 to 145 s each on one H100.", "HSE06 single point with a search for lower states in our DFT code, 9 runs (196 atoms): 30 to 101 s each on one H100.", "HISS single point with a search for lower states in our DFT code, 5 runs (196 atoms): 43 to 50 s each on one H100.", "HISS single point with a search for lower states in our DFT code (195 atoms): 43 s on one H200.", "TASK single point with a search for lower states in our DFT code, 5 runs (196 atoms): 12 to 13 s each on one H100.", "TASK single point with a search for lower states in our DFT code (195 atoms): 116 s on 16 vCPUs (AMD EPYC)."]}